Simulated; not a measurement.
{"formula": "CaAu2Ge", "space_group": "Pnma", "property": "relaxed structure and formation energy", "method": {"name": "r²SCAN", "program": "our DFT code", "known_error": "On alloys and other crystals with few anions or none in our tests, it missed measured formation enthalpies by 0.05 eV per atom and volumes by 1.5% on average. Its competing phases and elements may have used any of our builds. Put on one zero, their energies agreed within 0.13 meV per atom in nine of ten, but about one magnetic run in fifty ended in another state."}, "notes": ["A learned potential took the relaxation's first steps, and DFT finished it. No distortion of lower symmetry was looked for, except any that an order of spins or orbitals brings, so the crystal may be unstable against one.", "The values with spin–orbit coupling rest on a further run, with no atom moved. All the others leave it out. In our tests on six compounds, our DFT code and VASP differed by 0.01 eV per atom on average in the coupling's effect on the formation energy.", "The hull is built from a list of measured and predicted phases of these elements, in the same method. Most of those were relaxed by a learned potential and then loosely by DFT, which in a few left the potential's cell as it was.", "In our tests the cohesive energies of 22 transition metals missed by 0.4 eV per atom on average, and a compound carries its elements' errors in proportion.", "The states at the Fermi level are averaged over about 0.1 eV.", "A label such as Au1 counts that element's sites, in the structure's order.", "The formation energy is relative to fcc Ca, fcc Au and diamond Ge."], "values": {"formation_energy_eV_per_atom": -0.584, "energy_above_hull_meV_per_atom": 37, "cohesive_energy_eV_per_atom": 3.79, "band_gap_eV": 0.0, "states_at_fermi_level_per_eV_per_atom": 0.44, "unenhanced_sommerfeld_coefficient_mJ_per_K2_per_mol_of_atoms": 1.03, "density_g_per_cm3": 10.42, "volume_Å3_per_atom": 20.18, "magnetic_order": "none", "formation_energy_with_spin_orbit_eV_per_atom": -0.597, "band_gap_with_spin_orbit_eV": 0.0, "states_at_fermi_level_with_spin_orbit_per_eV_per_atom": 0.44, "dimensions_of_bonding": 3, "is_polar": false, "nearest_neighbours_Å": {"Au–Ge": 2.6, "Ca–Au": 3.08}, "neighbours": {"Ca": "9 Au at 3.08 to 3.50 Å and 5 Ge (2 at 3.16, 2 at 3.25 and 1 at 3.36 Å)", "Au1": "3 Ge (2 at 2.62 and 1 at 2.78 Å), 3 Au (1 at 2.84 and 2 at 2.99 Å) and 4 Ca (1 at 3.08, 2 at 3.11 and 1 at 3.27 Å)", "Au2": "2 Ge at 2.60 and 2.64 Å, 5 Au (1 at 2.84, 2 at 2.99 and 2 at 3.33 Å) and 5 Ca (2 at 3.11, 1 at 3.29 and 2 at 3.50 Å)", "Ge": "5 Au at 2.60 to 2.78 Å and 5 Ca (2 at 3.16, 2 at 3.25 and 1 at 3.36 Å)"}, "shortest_distances_of_other_pairs_Å": {"Ca–Ca": 3.9, "Ge–Ge": 3.94}, "lowest_mixture_of_other_formulas": [{"formula": "Ca3Au9Ge2", "space_group": "Pnnm", "share_of_atoms": 0.583, "formation_energy_eV_per_atom": -0.557, "structure_is_from": "the Materials Project"}, {"formula": "CaAuGe", "space_group": "Pnma", "share_of_atoms": 0.375, "formation_energy_eV_per_atom": -0.788, "structure_is_from": "the Materials Project"}, {"formula": "Ge", "share_of_atoms": 0.042}], "energy_above_that_mixture_meV_per_atom": 37}, "structure": {"cell": {"a": 6.921, "b": 4.505, "c": 10.356}, "sites": [["Ca", "4c", 0.2357, 0.25, 0.1627], ["Au", "4c", 0.2982, 0.25, 0.4572], ["Au", "4c", 0.4634, 0.25, 0.8839], ["Ge", "4c", 0.0838, 0.25, 0.8543]], "relaxed_in": "r²SCAN", "before_relaxation": {"source": "a calculated one from the Alexandria database", "space_group": "Pnma", "cell": {"a": 7.024, "b": 4.568, "c": 10.392}, "sites": [["Ca", "4c", 0.2368, 0.25, 0.1618], ["Au", "4c", 0.2984, 0.25, 0.4565], ["Au", "4c", 0.462, 0.25, 0.8841], ["Ge", "4c", 0.0818, 0.25, 0.8553]]}}, "notes_on_the_results": {"notes": ["Learned potentials relaxed some other structures of this formula and put them higher, and DFT didn't calculate them. The nearest is in space group Fm-3m, and is estimated to lie about 185 meV per atom higher.", "The relaxed crystal is itself among the listed phases, one from Alexandria.", "No lower state came from starting with parallel or opposed spins."]}, "run_times": {"relaxation_and_ground_state": ["The learned potential PET-MAD, first guess at the structure, which DFT may not use (16 atoms): 17 s on 4 vCPUs (AMD EPYC).", "Our DFT code, r²SCAN single point, 2 runs (16 atoms): 17 s (108 k-points, light settings) and 23 s (36 k-points, spin-polarised) on 4 vCPUs.", "Our DFT code, r²SCAN single point, 9 runs: from 11 s (16 atoms, 108 k-points, spin-polarised, light settings) to 32 s (32 atoms, 54 k-points, spin-polarised, light settings) on 16 vCPUs, summing to 2.8 min.", "Our DFT code, r²SCAN relaxation, 2 runs (16 atoms, 4 steps): 19 s (126 k-points) and 27 s (288 k-points) on 16 vCPUs.", "Our DFT code, r²SCAN single point with band energies (16 atoms, 144 k-points, bands at 156 k-points): 30 s on 16 vCPUs (AMD EPYC).", "Our DFT code, r²SCAN single point with density of states (16 atoms, 72 k-points, 576-point k-mesh for the density of states): 20 s on 16 vCPUs (AMD EPYC).", "Our DFT code, r²SCAN+SOC single point with density of states (16 atoms, 72 k-points, 576-point k-mesh for the density of states): 95 s on 16 vCPUs (AMD EPYC).", "Together these used 99 vCPU-minutes."]}}